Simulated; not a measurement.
{"what": "The passage of one Ti atom through graphene with a divacancy whose 4 rim atoms are replaced by N.", "series": ["Metals through graphene with a divacancy whose 4 rim atoms are replaced by N (the metal changes)", "Ti through openings in graphene (the opening changes)"], "method": "Plane-wave PAW DFT in our DFT code, with a smooth cutoff about 510 eV, Gaussian smearing of 0.05 eV, a dipole correction and a search for lower electronic states at each minimum and top. Structures, and every value that names no other method, are from r²SCAN+rVV10 on a shifted 2×2 k-mesh, at its own lattice constant. The values of HSE06+rVV10, rev-vdW-DF2, RPBE are single points at those structures, and not their own minima or saddles. HSE06's rVV10 has our DFT code's own fitted damping. RPBE has no dispersion. Each value under energies includes the change that r²SCAN+rVV10 gave on a shifted 4×4 k-mesh. The periodic cell is neutral, with one guest, and the sheet free-standing, with no substrate, metal film or field. Energies are static, with no zero-point or thermal terms, and with collinear spin and no spin–orbit coupling.", "search": "The learned potential PET-MAD-S 1.6 proposed the structures: it dropped the atom on up to ten spots of each face (or of one, where they're alike) and put it at 16 random places in the sheet, all within 2.5 Å of the defect's middle, and relaxed 1 way through, of which 1 had its minima relaxed in DFT. The minima and tops given here were then relaxed in r²SCAN+rVV10, with every atom free and the cell fixed, the tops by a climbing elastic band. The atom was also dropped into the widest channel in r²SCAN+rVV10 itself. The path is the lowest over all those hops, which may be joined through copies by symmetry. Hops that looked far lower than the highest weren't climbed. No path was tried on which the atom stays behind in place of one of the sheet's, so a lower route may exist.", "lab_check": "The barriers are unchecked, as we found no measured one for a metal's passage through a known opening. Against related measurements, mostly on supported sheets or bulk crystals, r²SCAN+rVV10 missed two of our marks. Taking a top under the free atom's energy plus 0.3 eV as passable, it gave 4 of 5 reported outcomes (3 of them inferred with DFT's help), but not the only one that was blocked, Au at bilayer silica. For K on graphene it gave a binding 46% (0.46 eV) stronger, and a height just over 7% lower, than those on graphite, against marks of 25% and 7%. It met our marks on 6 bond lengths in graphene's holes (1.2% off on average; 4 are EXAFS fits of N-doped carbon powders) and on adatoms' sites and magnetism (5 of 6 right, but not Co's site).", "known_errors": "The search can miss a lower path or minimum. A second one, with other random starts and twice the effort, moved 5 of 58 random cases' barriers by over 0.1 eV: one down by 0.4 eV (53%), and four up by 8 to 14%. Another learned potential led DFT to a barrier over 0.1 eV lower in 2 of 27 (by 4 to 5%), and to such a deeper minimum in 1 of 28 (by 7% of its binding). Cells about twice as large moved 10 barriers by 0.05 eV on average (1.5% of their mean, but 45% of the smallest), and their binding energies by up to 7%, though the cases that depend most on the k-mesh weren't among them. In 4 cases VASP, on the same structures, differed by up to 0.02 eV in the barrier (at most 8%) and up to 0.13 eV in the binding energy (29% of that one).", "definitions": "A minimum counts if the guest has pulled none of the sheet's atoms from its place and lies within 3.3 Å of the defect's axis, or else only where no other was found. A landing is the lowest such one that an atom dropped from that side relaxed into, which can lie within the sheet, or at which the proposed paths stopped at over 0.5 Å from the middle on that side, if the way from there has the same top. A barrier is the path's top over that landing, so it leaves out the energy to get away again afterwards. The binding energy is the free atom's and the empty sheet's, less that of the deepest minimum that counts, which needn't lie on the path. A height is over the sheet's middle plane, as that lies about the atom. The solid metal is hcp Ti.", "empty_sheet": {"cell": "C66N4", "unstrained_lattice_constant_A": 2.455, "faces_are_alike": true, "widest_straight_channel_radius_to_the_nuclei_A": 1.92, "buckling_A": 0.3, "cell_moment_muB": {"r²SCAN+rVV10": 0.0, "HSE06+rVV10": 0.0, "rev-vdW-DF2": 0.0, "RPBE": 0.0}, "work_function_of_the_upper_face_eV": 4.51, "about": "This is the lowest form that was found from starts near the plain cut. One whose atoms have hopped to other sites could be lower.", "largest_move_as_the_opening_relaxed_A": 0.17}, "free_atom_moment_muB": {"r²SCAN+rVV10": 4.0, "HSE06+rVV10": 2.0, "rev-vdW-DF2": 3.47, "RPBE": 3.67}, "outcome": "In r²SCAN+rVV10 the opening holds the atom 6.7 eV more tightly than the perfect sheet does, so getting away costs more than passing.", "energies": {"barrier_from_above_eV": {"r²SCAN+rVV10": 0.35, "HSE06+rVV10": 0.19, "rev-vdW-DF2": 0.45, "RPBE": 0.57}, "binding_energy_eV": {"r²SCAN+rVV10": 8.24, "HSE06+rVV10": 8.01, "rev-vdW-DF2": 8.41, "RPBE": 7.42}, "top_over_the_free_atom_eV": {"r²SCAN+rVV10": -7.89, "HSE06+rVV10": -7.82, "rev-vdW-DF2": -7.96, "RPBE": -6.85}, "deepest_minimum_over_the_solid_metal_eV": {"r²SCAN+rVV10": -3.37}, "top_over_the_solid_metal_eV": {"r²SCAN+rVV10": -3.02}, "deepest_minimum_over_an_adatom_on_the_perfect_sheet_eV": {"r²SCAN+rVV10": -6.74, "HSE06+rVV10": -6.67, "rev-vdW-DF2": -6.65, "RPBE": -6.29}, "top_over_an_adatom_on_the_perfect_sheet_eV": {"r²SCAN+rVV10": -6.39, "HSE06+rVV10": -6.48, "rev-vdW-DF2": -6.2, "RPBE": -5.73}}, "agreement": {"barrier_from_above": "The 4 functionals span 0.38 eV (109% of r²SCAN+rVV10's value), and agree on the sign.", "binding_energy": "The 4 functionals span 0.99 eV (12% of r²SCAN+rVV10's value), and agree on the sign.", "top_over_the_free_atom": "The 4 functionals span 1.11 eV (14% of r²SCAN+rVV10's value), and agree on the sign."}, "landing_from_above": {"height_A": 0.63, "nearest_neighbours_A": {"N": [1.97, 1.97, 2.05, 2.05]}, "guest_hirshfeld_moment_muB": 1.09, "guest_bader_charge_e": 1.69, "largest_move_of_a_sheet_atom_A": 0.09, "cell_moment_muB": {"r²SCAN+rVV10": 1.03, "HSE06+rVV10": 1.0, "rev-vdW-DF2": 1.04, "RPBE": 1.02}, "about_the_moments": "On the finer k-mesh r²SCAN+rVV10 gives the cell 1.75 μB, so these moments, and the splitting of any levels, come partly from the coarser one.", "work_function_of_the_upper_face_eV": 3.72}, "top_of_the_path": {"height_A": 0.0, "nearest_neighbours_A": {"N": [1.96, 1.96, 1.97, 1.97]}, "guest_hirshfeld_moment_muB": 1.32, "guest_bader_charge_e": 1.7, "largest_move_of_a_sheet_atom_A": 0.18, "cell_moment_muB": {"r²SCAN+rVV10": 2.0, "HSE06+rVV10": 2.0, "rev-vdW-DF2": 1.94, "RPBE": 1.95}, "about_the_moments": "On the finer k-mesh r²SCAN+rVV10 gives the cell 1.75 μB, so these moments, and the splitting of any levels, come partly from the coarser one.", "work_function_of_the_upper_face_eV": 4.03, "energy_of_bending_the_sheet_alone_eV": 0.78}, "path": {"about": "From above to below, in r²SCAN+rVV10, without the finer mesh. Energies count from the landing from above, and the images' include the smearing's entropy.", "steps": [{"minimum_eV": 0.0, "height_A": 0.63, "nearest_neighbours_A": {"N": [1.97, 1.97, 2.05, 2.05]}}, {"hop": "climbed", "top_eV": 0.37, "images_height_A": [0.63, 0.63, 0.0, -0.64, -0.63], "images_eV": [0.0, 0.0, 0.37, 0.0, 0.0], "images_cell_moment_muB": [1.0, 1.0, 2.0, 1.0, 1.0]}, {"minimum_eV": 0.0, "height_A": -0.63, "nearest_neighbours_A": {"N": [1.97, 1.97, 2.05, 2.05]}}], "crosses_this_far_from_the_axis_A": 0.0}, "structures": {"about": "Cartesian positions in Å, from r²SCAN+rVV10, of the guest and of 24 of the sheet's atoms about its way.", "cell": [[14.728, 0.0, 0.0], [-7.364, 12.755, 0.0], [0.0, 0.0, 14.0]], "empty": ["C -1.75 2.47 -0.07", "N -0.57 1.83 -0.15", "C -1.82 3.90 -0.04", "C 1.82 -3.90 0.04", "N 0.57 -1.83 0.15", "C 1.75 -2.47 0.06", "N 1.87 0.43 -0.15", "C 3.02 -0.27 -0.07", "C 0.58 2.49 -0.12", "C 1.87 1.75 -0.12", "C -0.60 4.62 -0.04", "C 0.62 3.91 -0.06", "C 2.99 -1.72 0.00", "C 4.29 0.38 -0.04", "C 3.08 2.50 -0.06", "C 4.30 1.79 -0.04", "C -4.29 -0.38 0.04", "C -3.08 -2.50 0.06", "C -3.02 0.27 0.06", "N -1.87 -0.43 0.15", "C -2.99 1.72 0.00", "C -0.62 -3.91 0.06", "C -1.87 -1.75 0.12", "C -0.58 -2.49 0.12"], "landing_from_above": ["Ti 0.07 0.13 0.66", "C -1.78 2.48 -0.06", "N -0.57 1.84 -0.07", "C -1.82 3.90 -0.07", "C 1.81 -3.88 0.04", "N 0.54 -1.82 0.21", "C 1.76 -2.46 0.08", "N 1.88 0.42 -0.07", "C 3.04 -0.30 -0.06", "C 0.63 2.52 -0.06", "C 1.87 1.80 -0.06", "C -0.60 4.62 -0.05", "C 0.63 3.93 -0.03", "C 3.00 -1.73 0.00", "C 4.29 0.37 -0.07", "C 3.09 2.51 -0.03", "C 4.31 1.79 -0.05", "C -4.27 -0.37 0.04", "C -3.08 -2.51 0.09", "C -3.01 0.29 0.08", "N -1.85 -0.44 0.21", "C -3.00 1.73 0.00", "C -0.64 -3.93 0.09", "C -1.87 -1.81 0.15", "C -0.64 -2.53 0.15"], "top_of_the_path": ["Ti 0.01 0.01 0.00", "C -1.79 2.50 0.01", "N -0.58 1.88 0.02", "C -1.83 3.91 0.01", "C 1.82 -3.91 -0.01", "N 0.57 -1.88 -0.01", "C 1.78 -2.49 -0.01", "N 1.92 0.44 0.02", "C 3.06 -0.30 0.01", "C 0.64 2.55 0.02", "C 1.89 1.82 0.02", "C -0.60 4.63 0.01", "C 0.64 3.94 0.01", "C 3.01 -1.74 0.00", "C 4.30 0.37 0.01", "C 3.09 2.52 0.01", "C 4.31 1.79 0.01", "C -4.30 -0.37 -0.01", "C -3.09 -2.52 -0.01", "C -3.05 0.30 -0.01", "N -1.91 -0.44 -0.01", "C -3.01 1.74 0.00", "C -0.64 -3.94 -0.01", "C -1.89 -1.83 -0.01", "C -0.64 -2.55 -0.01"]}, "run_times": ["relaxation with r²SCAN+rVV10 in our DFT code (2 atoms): 4 s on 8 vCPUs (AMD EPYC).", "starting structures, relaxed by the learned potential PET-MAD-S 1.6 (70 atoms): 80 s on 4 vCPUs (AMD EPYC).", "r²SCAN+rVV10 relaxations in our DFT code, with searches for lower electronic states, 7 runs (70 to 71 atoms): 123 to 320 s each on 16 vCPUs (AMD EPYC, Intel Xeon).", "a search for resting places and paths, by the learned potential PET-MAD-S 1.6 (71 atoms): 146 s on 8 vCPUs (AMD EPYC).", "r²SCAN+rVV10 climbing elastic band in our DFT code, with a search for lower electronic states at its top (71 atoms): 1,018 s on 16 vCPUs (Intel Xeon).", "single points in our DFT code, with searches for lower electronic states, by r²SCAN+rVV10, rev-vdW-DF2, RPBE, 4 runs (1 to 71 atoms): 377 to 556 s each on 16 vCPUs (AMD EPYC, Intel Xeon).", "HSE06+rVV10 single point in our DFT code, started from r²SCAN+rVV10's, with searches for lower electronic states, 3 runs (70 to 71 atoms): 31 to 43 s each on one H200.", "single points in our DFT code, with searches for lower electronic states, by r²SCAN+rVV10 (70 atoms): 163 s on 16 vCPUs (AMD EPYC).", "HSE06+rVV10 single point in our DFT code, started from r²SCAN+rVV10's, with searches for lower electronic states (1 atoms): 19 s on one H100.", "r²SCAN+rVV10 single points of the free atom in our DFT code, from 2 starts of its spin, with searches for lower electronic states (1 atoms): 123 s on 8 vCPUs (AMD EPYC).", "rev-vdW-DF2 single points of the free atom in our DFT code, from 2 starts of its spin, with searches for lower electronic states (1 atoms): 105 s on 8 vCPUs (Intel Xeon).", "RPBE single points of the free atom in our DFT code, from 2 starts of its spin, with searches for lower electronic states (1 atoms): 50 s on 8 vCPUs (AMD EPYC).", "HSE06+rVV10 single points of the free atom in our DFT code, from 2 starts of its spin, with searches for lower electronic states (1 atoms): 210 s on 8 vCPUs (AMD EPYC).", "r²SCAN+rVV10 relaxation of the solid metal in our DFT code (2 atoms): 12 s on 8 vCPUs (AMD EPYC)."]}